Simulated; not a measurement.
{"material": "amorphous SiO₂/largely crystalline HfO₂ with an oxide layer of 75% Y and 25% W", "family": "dipole layers between amorphous silica and largely crystalline hafnia", "design": {"dopant": "Y", "codopant": "W", "share": 25}, "added_cations_1e14_per_cm2": {"W": 1.81, "Y": 5.44}, "method": "Learned potentials made this structure. NEP89 quenched the two films, and PET-MAD relaxed them, and then, with every mass set to 25 u, melted the middle of the stack at 5000 K, held it at 3200 K for 4.5 ps, cooled it to 1400 K in 9 ps and then to 100 K, and relaxed it. r²SCAN at 500 eV (PAW, Γ point, dipole correction) then relaxed it for up to 12 steps, towards 0.12 eV/Å. Atoms tagged 0 stayed where the potentials put them, and those tagged 2 moved as one body. The undoped stacks' and crystalline oxides' values were calculated beforehand in the DFT code, with the same PAW files. A threshold shift is the vacuum step of a blank, which is the same stack with a layer of HfO₂, less this stack's.", "check_against_measurements": "This method missed its check: for six elements, differences between mean shifts were 0.32 V off, where 0.25 was allowed and predicting no change gives 0.44. That supports a large change's direction, and not its size. The other quantities are unchecked. No measured shift was compared for W. Measured with Y alone, in other stacks: −0.14 V for 0.1 nm of its oxide, and −0.22 V for 0.7 nm (Zheng et al., IEEE Transactions on Electron Devices, 2022).", "limits": "There is no silicon channel, gate metal or fixed charge, and the layer was put at the interface by hand. The potentials have no explicit long-range electrostatics. PET-MAD's energies favour large dipoles more than r²SCAN's do, so it probably exaggerates differences between layers. The slab's free faces can set its gap. The melt's height is fixed by an assumed volume for each oxide, which the added thickness mostly repeats.", "note": "This is one small glass. Its step scatters from glass to glass by 0.6 to 1.2 V, depending on the layer, so only the mean of many is a prediction. A state's shares are as the DFT code divides it among the atoms, and another division would give other shares.", "zero_of_the_shifts": "The blank only adds HfO₂ to HfO₂, which should shift nothing, yet its vacuum step lies 0.26 ± 0.05 V from that of the stack with no layer, for an unknown cause. So the zero of these shifts is unsure by about that much, and those from the blank were mostly more negative than the measured ones.", "threshold_shift_of_all_cells_V": {"mean": -0.401, "standard_error": 0.072, "cells": 128, "mean_from_the_stack_with_no_layer": -0.137}, "r2SCAN": {"vacuum_step_hafnia_less_silica_eV": -1.36, "slab_gap_eV": 3.45, "highest_filled_state_shares": {"Si": 0.0, "O": 0.95, "Hf": 0.05, "Y": 0.0, "W": 0.0}, "lowest_empty_state_shares": {"Si": 0.01, "O": 0.4, "Hf": 0.02, "Y": 0.03, "W": 0.54}, "threshold_shift_V": 0.093, "largest_force_left_eV_per_angstrom": 0.381, "dopants": {"W": {"effective_coordination_number": 3.99, "oxygen_bond_angstrom": 1.809, "share_of_its_oxygens_on_Si": 0.33, "share_of_its_oxygens_on_Hf": 0.22}, "Y": {"effective_coordination_number": 5.13, "oxygen_bond_angstrom": 2.233, "share_of_its_oxygens_on_Si": 0.43, "share_of_its_oxygens_on_Hf": 0.5}}, "Si_O_Si_bridges": 39, "oxygens_on_one_Si": 17, "O_O_bonds": 0}, "structure_from_the_learned_potentials": {"cell_angstrom": [10.5, 10.5, 30.0], "elements": "Si O Si O O O O O O Si O O Si O O O Si O O O Si O O O Si O O O O O Si O Si Si Si Si Si Si O O O O O Si Si O O O Si O O Si O Si Si O O Si O Si O O O O Si O O O O O Si O O O O Hf O O O O Hf O O Hf O Hf Hf O O O O O Hf O Hf O Hf O Hf Hf Hf O Hf O Hf O Hf O Hf O O Hf O O Hf O Hf O O O O O O Hf Hf Hf Hf O O O O Hf O O O O O O O O O Hf O O O O Y Y O O O Y O O O W O O O O O Y Y O O W Y", "tags": "11010110011110111000000011111010111100011100100100101001100110111001000112222112122212121111211211121212221122211211221112111221122222221111221211111111111111111111111", "positions_angstrom": [[5.215, 7.001, 16.526], [3.575, 9.747, 15.159], [9.562, 9.841, 6.769], [9.576, 6.301, 12.91], [8.583, 8.67, 6.161], [1.933, 4.015, 12.591], [1.592, 10.183, 12.831], [3.155, 3.699, 8.324], [9.185, 4.072, 6.064], [2.49, 6.489, 11.081], [1.573, 10.183, 10.227], [0.267, 8.295, 11.621], [7.756, 8.028, 9.963], [2.905, 9.26, 8.056], [4.337, 9.754, 10.427], [6.286, 3.207, 10.62], [2.886, 9.336, 9.712], [1.441, 1.63, 7.759], [7.373, 2.01, 6.243], [2.531, 6.176, 7.774], [7.741, 3.559, 6.695], [5.068, 5.57, 8.053], [2.299, 7.861, 5.833], [6.284, 1.317, 8.515], [0.648, 9.921, 11.584], [1.355, 3.122, 10.082], [8.818, 6.87, 10.41], [4.932, 4.533, 12.552], [9.912, 3.723, 11.778], [8.574, 0.166, 7.786], [4.967, 9.088, 14.606], [7.752, 3.458, 8.35], [5.592, 9.394, 11.461], [7.108, 2.437, 9.448], [6.006, 3.428, 12.214], [8.338, 0.227, 10.975], [7.122, 0.737, 7.258], [2.515, 6.272, 6.156], [0.587, 4.054, 7.779], [9.758, 0.273, 11.781], [7.507, 1.757, 15.655], [3.394, 5.462, 10.211], [2.121, 0.061, 5.855], [1.067, 1.28, 6.19], [10.123, 8.827, 16.221], [4.037, 5.784, 5.679], [10.129, 0.573, 5.856], [2.602, 7.844, 10.256], [3.575, 5.255, 8.608], [0.416, 9.106, 7.28], [7.273, 3.61, 13.32], [7.108, 8.424, 6.86], [5.491, 8.147, 17.718], [5.492, 5.781, 6.493], [1.964, 9.177, 6.73], [8.578, 9.4, 10.102], [4.954, 9.104, 12.949], [1.657, 3.068, 8.496], [7.347, 8.009, 8.419], [0.908, 3.978, 11.38], [6.391, 8.078, 10.868], [6.373, 9.893, 6.7], [2.766, 6.708, 12.659], [0.882, 5.833, 10.948], [10.028, 6.852, 11.512], [0.985, 2.749, 5.481], [1.237, 5.369, 5.608], [8.286, 1.631, 10.2], [6.233, 7.219, 6.227], [6.572, 4.59, 6.167], [0.334, 4.105, 6.178], [4.56, 7.509, 15.077], [4.806, 1.468, 15.37], [2.363, 8.165, 22.698], [0.6, 3.232, 24.513], [4.112, 7.052, 22.985], [5.857, 5.645, 22.499], [7.914, 4.409, 20.599], [2.441, 8.188, 19.843], [7.616, 0.425, 24.45], [5.768, 0.783, 20.087], [4.108, 3.236, 24.512], [0.606, 0.423, 24.456], [4.106, 1.801, 22.987], [2.538, 0.7, 18.892], [0.612, 7.049, 22.992], [9.062, 6.114, 20.42], [7.604, 3.235, 24.509], [3.779, 4.318, 20.352], [9.744, 5.192, 15.873], [0.581, 6.59, 20.809], [9.448, 5.418, 18.593], [9.354, 4.384, 24.086], [2.014, 4.6, 15.735], [5.848, 4.746, 20.61], [2.35, 0.388, 22.501], [8.961, 10.204, 20.292], [5.933, 5.78, 18.959], [5.262, 4.143, 17.615], [2.354, 4.384, 24.086], [2.52, 10.143, 20.542], [5.856, 2.916, 22.691], [0.618, 8.151, 19.022], [4.104, 5.676, 24.453], [0.602, 1.798, 22.984], [4.118, 8.484, 24.513], [5.681, 7.927, 19.793], [4.545, 9.557, 20.337], [5.857, 4.386, 24.08], [7.611, 8.484, 24.511], [5.862, 8.168, 22.69], [2.454, 5.96, 20.118], [9.399, 10.337, 15.937], [9.355, 5.644, 22.506], [2.577, 2.647, 19.736], [6.658, 6.456, 16.08], [9.365, 9.637, 24.082], [9.365, 8.166, 22.698], [7.267, 6.965, 20.89], [1.509, 4.263, 19.177], [0.485, 9.766, 20.342], [0.616, 8.481, 24.519], [10.077, 2.39, 14.673], [0.874, 4.821, 17.237], [8.301, 5.877, 16.959], [7.607, 1.8, 22.98], [5.865, 9.634, 24.082], [0.702, 9.197, 17.372], [5.996, 3.021, 19.428], [5.859, 0.392, 22.499], [7.603, 5.677, 24.458], [7.612, 7.052, 22.986], [4.108, 0.425, 24.455], [2.353, 2.912, 22.701], [9.36, 0.391, 22.495], [2.348, 5.64, 22.503], [6.822, 10.497, 11.613], [1.058, 1.875, 20.828], [4.311, 6.775, 20.843], [7.032, 9.519, 19.804], [0.606, 5.673, 24.463], [2.363, 9.634, 24.087], [4.008, 1.566, 20.885], [9.354, 2.919, 22.693], [6.312, 9.544, 15.297], [7.356, 4.084, 17.382], [9.316, 4.351, 13.699], [3.601, 0.704, 16.995], [0.35, 8.215, 14.97], [5.422, 3.928, 15.48], [8.848, 0.65, 18.552], [3.341, 4.884, 13.957], [1.538, 6.496, 18.185], [1.44, 1.14, 16.149], [5.545, 2.012, 12.98], [10.257, 1.527, 16.16], [10.184, 2.851, 17.426], [4.258, 5.804, 17.026], [8.879, 7.978, 16.871], [3.712, 2.858, 17.84], [7.666, 1.397, 20.802], [2.139, 8.54, 13.94], [7.255, 9.918, 17.174], [9.199, 8.107, 19.666], [5.621, 0.59, 18.095], [6.13, 2.418, 14.748], [8.306, 2.931, 19.024]]}, "structure_after_r2SCAN": {"cell_angstrom": [10.5, 10.5, 30.0], "elements": "Si O Si O O O O O O Si O O Si O O O Si O O O Si O O O Si O O O O O Si O Si Si Si Si Si Si O O O O O Si Si O O O Si O O Si O Si Si O O Si O Si O O O O Si O O O O O Si O O O O Hf O O O O Hf O O Hf O Hf Hf O O O O O Hf O Hf O Hf O Hf Hf Hf O Hf O Hf O Hf O Hf O O Hf O O Hf O Hf O O O O O O Hf Hf Hf Hf O O O O Hf O O O O O O O O O Hf O O O O Y Y O O O Y O O O W O O O O O Y Y O O W Y", "tags": "11010110011110111000000011111010111100011100100100101001100110111001000112222112122212121111211211121212221122211211221112111221122222221111221211111111111111111111111", "positions_angstrom": [[5.126, 7.008, 16.516], [3.51, 9.638, 15.075], [9.562, 9.841, 6.769], [9.601, 6.224, 12.829], [8.583, 8.67, 6.161], [1.625, 4.008, 12.573], [1.544, 10.097, 12.805], [3.155, 3.699, 8.324], [9.185, 4.072, 6.064], [2.394, 6.502, 10.987], [1.511, 10.186, 10.206], [0.207, 8.269, 11.536], [7.692, 8.017, 9.966], [2.905, 9.26, 8.056], [4.29, 9.786, 10.385], [6.241, 3.326, 10.492], [2.84, 9.364, 9.699], [1.441, 1.63, 7.759], [7.373, 2.01, 6.243], [2.531, 6.176, 7.774], [7.741, 3.559, 6.695], [5.068, 5.57, 8.053], [2.299, 7.861, 5.833], [6.284, 1.317, 8.515], [0.588, 9.891, 11.558], [1.359, 3.091, 10.069], [8.736, 6.847, 10.38], [4.965, 4.722, 12.404], [9.707, 3.792, 11.489], [8.574, 0.166, 7.786], [4.858, 8.949, 14.484], [7.752, 3.458, 8.35], [5.509, 9.354, 11.423], [7.09, 2.449, 9.434], [5.987, 3.57, 12.078], [8.256, 0.204, 11.028], [7.122, 0.737, 7.258], [2.515, 6.272, 6.156], [0.587, 4.054, 7.779], [9.7, 0.241, 11.796], [7.458, 1.661, 15.402], [3.355, 5.468, 10.198], [2.121, 0.061, 5.855], [1.067, 1.28, 6.19], [9.953, 8.778, 15.911], [4.037, 5.784, 5.679], [10.129, 0.573, 5.856], [2.564, 7.862, 10.204], [3.575, 5.255, 8.608], [0.416, 9.106, 7.28], [7.256, 3.655, 13.203], [7.108, 8.424, 6.86], [5.614, 8.25, 17.489], [5.492, 5.781, 6.493], [1.964, 9.177, 6.73], [8.489, 9.397, 10.13], [4.784, 8.955, 12.838], [1.657, 3.068, 8.496], [7.347, 8.009, 8.419], [0.742, 4.005, 11.241], [6.304, 8.049, 10.821], [6.373, 9.893, 6.7], [2.632, 6.661, 12.57], [0.81, 5.832, 10.791], [9.972, 6.826, 11.439], [0.985, 2.749, 5.481], [1.237, 5.369, 5.608], [8.185, 1.618, 10.277], [6.233, 7.219, 6.227], [6.572, 4.59, 6.167], [0.334, 4.105, 6.178], [4.406, 7.408, 15.073], [4.887, 1.28, 14.977], [2.747, 8.282, 22.302], [0.984, 3.349, 24.117], [4.496, 7.168, 22.589], [6.242, 5.762, 22.103], [8.256, 4.523, 20.333], [2.881, 8.31, 19.25], [8.0, 0.542, 24.054], [6.105, 0.937, 19.73], [4.492, 3.353, 24.116], [0.991, 0.54, 24.06], [4.49, 1.917, 22.591], [2.741, 0.771, 18.634], [0.996, 7.166, 22.596], [9.471, 6.246, 20.051], [7.988, 3.351, 24.113], [4.241, 4.449, 19.663], [9.683, 5.216, 15.638], [1.016, 6.726, 20.315], [9.558, 5.429, 18.256], [9.738, 4.501, 23.69], [2.1, 4.634, 15.504], [6.264, 4.939, 20.245], [2.734, 0.505, 22.106], [9.358, 10.363, 19.852], [6.554, 5.954, 18.586], [5.385, 4.156, 17.489], [2.738, 4.5, 23.691], [2.924, 10.156, 20.202], [6.24, 3.033, 22.296], [0.941, 8.273, 18.679], [4.489, 5.792, 24.057], [0.986, 1.915, 22.588], [4.502, 8.6, 24.117], [6.103, 8.091, 19.491], [4.94, 9.675, 20.071], [6.241, 4.502, 23.685], [7.996, 8.601, 24.115], [6.247, 8.285, 22.294], [2.95, 6.111, 19.277], [9.368, 10.313, 15.586], [9.739, 5.761, 22.11], [2.815, 2.752, 19.413], [6.375, 6.151, 15.956], [9.749, 9.753, 23.686], [9.75, 8.283, 22.302], [7.67, 7.096, 20.544], [1.829, 4.411, 18.755], [0.852, 9.866, 20.027], [1.001, 8.598, 24.123], [10.046, 2.327, 14.66], [0.854, 4.891, 16.908], [8.189, 5.887, 16.752], [7.991, 1.917, 22.584], [6.249, 9.75, 23.686], [0.572, 9.201, 17.007], [6.327, 3.099, 19.147], [6.244, 0.508, 22.103], [7.987, 5.794, 24.062], [7.996, 7.168, 22.59], [4.493, 0.542, 24.059], [2.737, 3.029, 22.305], [9.745, 0.508, 22.099], [2.732, 5.757, 22.107], [6.743, 10.435, 11.676], [1.251, 2.078, 20.469], [4.746, 6.858, 20.416], [7.415, 9.708, 19.357], [0.99, 5.79, 24.067], [2.748, 9.751, 23.691], [4.324, 1.699, 20.494], [9.738, 3.035, 22.297], [6.278, 9.354, 15.019], [7.46, 3.988, 17.04], [9.38, 4.24, 13.56], [3.698, 0.743, 16.701], [0.162, 8.067, 14.712], [5.291, 3.833, 15.388], [9.278, 0.819, 18.036], [3.265, 4.822, 13.714], [1.571, 6.638, 17.653], [1.52, 1.064, 16.013], [5.449, 2.162, 12.761], [10.335, 1.434, 16.133], [10.433, 2.933, 17.241], [4.207, 6.0, 17.45], [8.664, 8.003, 16.562], [3.873, 2.846, 17.513], [8.079, 1.51, 20.375], [2.033, 8.42, 13.888], [7.305, 10.055, 16.711], [9.536, 8.235, 19.312], [5.77, 0.694, 17.792], [6.113, 2.444, 14.55], [8.619, 3.096, 18.713]]}, "run_times": ["melt and quench of 2 cells with the learned potential PET-MAD, 64 runs (167 atoms): 2,083 to 6,681 s each on 4 vCPUs (AMD EPYC, Intel Xeon).", "r²SCAN relaxation, 128 runs (167 atoms): 107 to 625 s each on 16 vCPUs (AMD EPYC, Intel Xeon).", "HSE06 single point, 4 runs (167 atoms): 434 to 575 s each on 16 vCPUs (AMD EPYC)."]}